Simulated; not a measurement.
{"formula": "YAlO3", "space_group": "Pnma", "property": "core-level binding energy in X-ray photoemission", "of": {"line": "Y 3d5/2"}, "method": {"name": "HSE06 without the valence electrons' spin–orbit coupling, with a core electron taken out of one atom in a supercell of 80 atoms, and the valence electrons relaxed (ΔSCF)", "program": "dft", "known_error": "In our tests without moments, this calculation in HSE06 put 15 measured lines of elements past Ti too low by 0.4 to 2.8 eV, so only differences between one element's crystals should be set against measurements."}, "notes": ["The hole leaves the supercell charged. The DFT code adds 0.58 eV for its periodic images, with the electrons' permittivity of 3.8 to 3.9 that it gives in r²SCAN.", "Counted from the valence band's top, an energy tells as much of that top as of the atom's charge, and a spectrum that is counted from the Fermi level would lie higher.", "The energies are the calculation's own, with no measured line to set their scale. In the supercell, the DFT code's search for a lower state of the electrons was off. Satellites, vibrations and surfaces are left out.", "The remaining notes are on the crystal's structure and ground state.", "The gap in r²SCAN is typically 20 to 30% too narrow, by our tests."], "structure": {"cell": {"a": 5.326, "b": 7.378, "c": 5.18}, "sites": [["Y", "4c", 0.0528, 0.25, 0.4879], ["Al", "4a", 0, 0, 0], ["O", "4c", 0.4783, 0.25, 0.584], ["O", "8d", 0.2066, 0.5443, 0.7063]], "relaxed_in": "r²SCAN", "starting_structure": "a calculated one from the Materials Project"}, "values": {"binding_energy_from_the_valence_band_top_eV": 153.34, "counted_from": "the valence band's top"}, "ground_state": {"method": "r²SCAN", "program": "dft", "energy_above_hull_meV_per_atom": 0, "magnetic_order": "none"}, "notes_on_the_results": {"notes": ["The same calculation in plain r²SCAN gives 155.37 eV. Part of that difference is the core's own, and alike in all of the element's crystals."]}, "run_times": {"this_property": ["HSE06 single point (20 atoms, 32 k-points): 16 s on 16 vCPUs (AMD EPYC).", "r²SCAN DFPT permittivity and Born charges with their ground state (20 atoms, 54 k-points, 54-point k-mesh for the density and further k-points of its own for the field's response): 7 s on 16 vCPUs (AMD EPYC).", "pydefect, image-charge correction: 2 s on 4 vCPUs (AMD EPYC).", "HSE06 ΔSCF core-level binding energy from a ground state and a spin-polarised core-hole run (80 atoms, 8 k-points): 20 min on 16 vCPUs (AMD EPYC).", "r²SCAN single point (20 atoms, 32 k-points): 8 s on 4 vCPUs (AMD EPYC).", "r²SCAN ΔSCF core-level binding energy from a ground state and a spin-polarised core-hole run (80 atoms, 8 k-points): 49 s on 16 vCPUs (AMD EPYC).", "Together these used 5.7 vCPU-hours."]}}